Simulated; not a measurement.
{"formula": "NaPbN", "space_group": "P-1", "property": "magnetic ground state among collinear orders", "method": {"name": "r²SCAN", "program": "dft", "known_error": "On metals with no moment on V to Ni or in an f shell in our tests, it told rightly whether a magnet has a net moment or is an antiferromagnet in 4 of 7, gave moments to 7 of 18 that have no magnetic order, and made weak magnets' moments several times too large. Its competing phases and elements may have used any of our builds. Put on one zero, their energies agreed within 0.13 meV per atom in nine of ten, but about one magnetic run in fifty ended in another state."}, "notes": ["The moments are spins alone, and a site's is that within a sphere whose radius is about 0.4 of its atom's shortest bond.", "The values leave out spin–orbit coupling."], "caution": "Some of these results are doubtful; see the notes after them.", "values": {"magnetic_order": "antiferromagnetic", "kind_of_order_is_decided_in_this_method": true, "net_moment_μB_per_formula_unit": 0.0, "site_moments_μB": {"N": [0.13, -0.13]}, "list_of_orders": [{"order": "the ground state's order", "energy_meV_per_magnetic_atom": -6.3}, {"order": "parallel spins", "energy_meV_per_magnetic_atom": 0}, {"order": "no moments", "energy_meV_per_magnetic_atom": 6.9}]}, "structure": {"cell": {"a": 3.577, "b": 3.619, "c": 11.827, "alpha": 89.46, "beta": 85, "gamma": 61.24}, "sites": [["Na", "2i", 0.2225, 0.1363, 0.3363], ["Pb", "2i", 0.0395, 0.2342, 0.8909], ["N", "2i", 0.4824, 0.5073, 0.5502]], "relaxed_in": "r²SCAN", "starting_structure": "a calculated one from the Alexandria database"}, "ground_state": {"method": "r²SCAN", "program": "dft", "energy_above_hull_meV_per_atom": 102}, "notes_on_the_results": {"notes": ["By their coarse meshes of k-points, the list's energies can be several meV off.", "Spins are parallel out to 3.58 Å, and opposed in all of the N–N pairs at 3.62 Å and in all at 3.67 Å. The spins form alternating (0 1 −1) layers, 3.1 Å apart. Only some starts reach its moments, and DFT often gives such a metal moments that the real one lacks, so this one's may not be real.", "This is the lowest state found from six collinear starts. The list's distances and energies, per N, are from rougher runs with fewer k-points, on the structure relaxed from parallel spins. With the two compared states relaxed and with the full k-points, this state lies 9.0 meV per N below parallel spins. Most of the moment lies outside the spheres of the atoms that count as magnetic, so these energies aren't couplings between those atoms' spins."]}}